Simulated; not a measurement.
{"property": "core-level binding energies and their shifts (XPS)", "surface": "hydroxylated monoclinic ZrO₂(-111), with 4.5 bridging OH per nm²", "species": "What this step leaves on the surface.", "step": "First ligand exchange, on hydroxylated monoclinic ZrO₂(-111), with 4.5 bridging OH per nm²: SiH₂Cl₂ binds at O–H and loses Cl as HCl", "equation": "O–H* + SiH₂Cl₂ → O–SiH₂Cl* + HCl", "notation": "A star marks what is bound to the surface.", "molecules": ["SiH₂Cl₂, dichlorosilane (DCS)", "HCl, hydrogen chloride"], "structure_from": "r²SCAN+rVV10 in our DFT code relaxed it, after a search with a learned potential. In that functional the step's energy is -1.02 eV, where a negative one is downhill. That doesn't show that the step occurs, and the product may have lower forms.", "series": ["Core levels after a step on several surfaces: SiH₂Cl₂ binds at X–H and loses Cl as HCl, changing the surface", "Core levels after a step on hydroxylated monoclinic ZrO₂(-111), with 4.5 bridging OH per nm²: SiH₂L₂ binds at O–H and loses L as HL, changing the ligand L", "Core levels after a step on hydroxylated monoclinic ZrO₂(-111), with 4.5 bridging OH per nm²: a precursor of Si binds at O–H and loses Cl as HCl, changing the rest of the precursor"], "slab": "The slab was cut from the bulk crystal, with 3 trilayers, of which the lowest is held. Water was split on it, at places that were sought with the learned potential PET-MAD and ranked in r²SCAN+rVV10. Its back has the same ending, which is held too. Here its cell has 78 O, 36 Zr, 13 H, Si and Cl in all, on 1.33 nm², which makes 0.75 of the added species per nm². Every OH bridges two Zr, whereas half of those on the like face of HfO₂ are terminal, so the two differ in their sites as well as their cation.", "definition": "A binding energy is the energy that takes one electron out of that atom's core shell, with the other electrons relaxed and the nuclei held, as in the main line of an X-ray photoelectron spectrum (XPS). It counts from the clean face's vacuum level, with the substrate's own lines held where they are on the clean face, as spectra are aligned in practice. A measured spectrum counts from the sample's Fermi level, and so lies several eV lower, so it's the distances between the lines here, the substrate's included, that compare with one. A shift is this line less the other, so that a positive one is a higher binding energy. Its initial-state part is the change in the depth of the shell's Kohn–Sham level without a hole, and its final-state part is the rest, which is negative where the hole is better screened. Satellites, multiplets and vibrations are left out.", "method": "Plane-wave PAW DFT in VASP 6.6.1, in r²SCAN, HSE06 and PBEsol, all on that one structure, with a cutoff of 450 eV, real-space projectors, Gaussian smearing of 0.05 eV, the Γ point, and the Coulomb kernel cut off across the vacuum. The PAW files are O, Zr_sv, H, Si_GW and Cl_GW. Each energy is the difference of two self-consistent total energies, with and without the hole (ΔSCF). The hole is spherical and has no spin, and the rest of the core is frozen. The runs have no spin. The electron leaves the slab. Our own classical correction turns the thin slab, with a hole in every cell, into a thick solid with one hole. It treats the hole as a charge in a layered dielectric (after Komsa and Pasquarello, Phys. Rev. Lett. 110, 095505, 2013), whose permittivity is the slab's own answer to a field in r²SCAN. With a hole the bands' fillings are held, with few or no empty bands, so VASP's warnings of too few bands and of their order are expected. The energy is minimised until a step gains under 3 meV, or for at most 16 steps (twice, if those still gain over 30), in PBEsol from the ground state's orbitals, and then in each other functional from the last one's. That aims at the state which grows out of the ground state, though where the hole pulls an empty level down, electrons can drift into it. Charges are Bader's, from critic2, and count the hole's own. They're only a rough guide to a shift, since a hole makes its atom's basin swell, and the border between two atoms of one element moves easily. So a species' gain of Bader electrons overstates what the hole draws from the slab, most of all where its atom is bonded to the surface. A bond here is a distance within about 0.4 Å of the sum of two covalent radii. For H that is 0.3 Å, so a line's fragment may be named without an H that bridges to the surface.", "scale": "The calculation gives only differences, so each functional is made to match one measured line of each element, which no shift depends on: Si 2p3/2 at 107.1 eV in SiH4 gas (our estimate from the 107.3 eV that Ozaki et al., 2016 give for Si 2p, which we take for the doublet's centre); Cl 2p3/2 at 207.39 eV in HCl gas (as given by Beach, 1985); Zr 3d5/2 at 178.8 eV from the Fermi level in zirconium (as given by the X-Ray Data Booklet), with HSE06 made to match r²SCAN on ZrCl4 gas instead; O 1s at 539.9 eV in H2O gas (as given by Ozaki et al., 2016). ", "known_errors": "Our lab check was on OH, water and small molecules on oxides, half of them on TiO₂. r²SCAN missed 14 measured shifts between two lines of one element in one sample by 0.30 eV on average, or 11% of their mean size (HSE06 by 0.31 eV and PBEsol by 0.29 eV), and by 1.1 at most, and had the right sign in 14 of the 14 of 0.2 eV or more. It missed 4 distances between lines of unlike elements by 0.34 eV on average, or 0.16% (HSE06 by 0.26 eV and PBEsol by 0.53 eV), and by 0.5 at most. That met our own marks. It had no case like this one, with such a species on this sort of substrate, so these values' errors may be larger. A transition metal's own line in a compound is less sure: r²SCAN missed 6 measured shifts of Ti, Cr, Fe and Co between gases by 0.45 eV on average, or 18% (HSE06 by 0.30 eV). The scale of Zr is set in a metallic crystal, and carries over to other materials less well. On such scales r²SCAN's binding energies of gases were off from measurements by -0.1 to +0.1 eV for Sn, -1.2 to -0.3 eV for Ti, -1.1 to -0.3 eV for Cr, +0.3 to +0.4 eV for Fe and +0.2 to +0.9 eV for Co (at most 0.3%), and no other element was tested. A distance between such a line and another element's has that error too, and shifts between like compounds should be surer. On the molecules by which we chose the PAW files, r²SCAN's shifts differed on average from those of all-electron PySCF, whose whole core relaxes, by 0.18 eV for Si (7%; 6 molecules; 0.11 eV in the final-state part alone), 0.09 eV for Cl (3%; 7 molecules; 0.03 eV in the final-state part alone), 0.05 eV for Zr (2%; 4 molecules; 0.05 eV in the final-state part alone) and 0.03 eV for O (2%; 8 molecules; 0.05 eV in the final-state part alone). In tests on a few insulators and semiconductors, a line moved by 0.03 eV on average and 0.16 at most with the holes twice as far apart, at the same coverage (21 holes, in PBEsol); by 0.03 eV on average and 0.10 at most with a thicker slab (9 holes, in PBEsol); by 0.01 eV on average and 0.08 at most with a finer k-mesh (15 holes, in PBEsol); by 0.03 eV on average and 0.13 at most with a cutoff of 600 eV and exact projectors (9 holes, in r²SCAN). Between our thin slabs of one compound, the distance of the substrate's own lines from each other varies by up to about 0.4 eV (0.7 in SrTiO₃). No shift of a surface species from a free molecule was checked against measurements, and such a one also has the error of the face's vacuum level. The lines are for this coverage, and include the field of the species in the other cells. In three PBEsol tests outside metals, a quarter of the coverage moved a line by 0.14 to 0.37 eV, or 14 to 27% of the species' change to the vacuum level. A line also depends on its structure: bonds 0.02 Å shorter moved one molecule's Hf 4f by 0.22 eV.", "substrate": {"about": "Its own lines are of a hole on one atom near the clean slab's middle, which is only 5 Å under its outermost atoms, moved by their initial-state shifts to the mean of that element's atoms there.", "binding_energy_eV": {"Zr 3d5/2": {"r²SCAN": 186.1, "HSE06": 186.12, "PBEsol": 185.78}, "O 1s": {"r²SCAN": 534.66, "HSE06": 534.63, "PBEsol": 534.83}}, "standard_deviation_of_those_atoms'_levels_in_r²SCAN_eV": {"Zr": 0.05, "O": 0.22}, "electronic_permittivity_in_the_slab's_middle_in_r²SCAN": 4.9, "change_of_the_vacuum_level_from_the_clean_face's_in_r²SCAN_eV": 0.54}, "lines": [{"line": "Si 2p3/2", "atom": "Si1", "which_is": "Si in ClH2Si, bonded to 2 H and Cl, and to 2 O of the surface", "atoms_like_it_with_itself": 1, "bond_lengths_ang": {"H": [1.48, 1.61], "Cl": [2.31], "surface O": [1.63, 1.72]}, "height_over_the_clean_face's_outermost_heavy_atom_ang": 0.7, "binding_energy_eV": {"r²SCAN": 106.15, "HSE06": 106.25, "PBEsol": 106.03}, "shifts": [{"from": "free SiH2Cl2's Si bonded to 2 H and 2 Cl", "eV": {"r²SCAN": -2.69, "HSE06": -2.64, "PBEsol": -2.71}, "initial-state_part_in_r²SCAN_eV": -1.18, "final-state_part_in_r²SCAN_eV": -1.51}], "in_r²SCAN": {"bader_charge_without_and_with_the_hole_e": [2.93, 2.48], "species'_gain_of_bader_electrons_with_the_hole": 0.52, "correction_for_the_hole's_images_already_included_eV": 2.48}}, {"line": "Cl 2p3/2", "atom": "Cl2", "which_is": "Cl in ClH2Si, bonded to Si, and to Zr of the surface", "atoms_like_it_with_itself": 1, "bond_lengths_ang": {"Si": [2.31], "surface Zr": [2.69]}, "height_over_the_clean_face's_outermost_heavy_atom_ang": 1.1, "binding_energy_eV": {"r²SCAN": 203.37, "HSE06": 203.36, "PBEsol": 203.4}, "shifts": [{"from": "free SiH2Cl2's Cl bonded to Si", "eV": {"r²SCAN": -3.09, "HSE06": -3.08, "PBEsol": -3.05}, "initial-state_part_in_r²SCAN_eV": -1.37, "final-state_part_in_r²SCAN_eV": -1.72}], "in_r²SCAN": {"bader_charge_without_and_with_the_hole_e": [-0.75, 0.0], "species'_gain_of_bader_electrons_with_the_hole": 0.23, "correction_for_the_hole's_images_already_included_eV": 2.53}}, {"line": "Zr 3d5/2", "atom": "Zr3", "which_is": "surface Zr bonded to 6 O, and to Cl of the species", "atoms_like_it_with_itself": 1, "bond_lengths_ang": {"O": [2.04, 2.08, 2.08, 2.14, 2.23, 2.29], "species Cl": [2.69]}, "height_over_the_clean_face's_outermost_heavy_atom_ang": -1.6, "binding_energy_eV": {"r²SCAN": 186.11, "HSE06": 186.13, "PBEsol": 185.8}, "shifts": [{"from": "the substrate's own line", "eV": {"r²SCAN": 0.01, "HSE06": 0.0, "PBEsol": 0.01}, "initial-state_part_in_r²SCAN_eV": -0.07, "final-state_part_in_r²SCAN_eV": 0.08}], "in_r²SCAN": {"bader_charge_without_and_with_the_hole_e": [2.64, 2.69], "correction_for_the_hole's_images_already_included_eV": 2.22}}, {"line": "O 1s", "atom": "O4", "which_is": "surface O bonded to 3 Zr, and to Si of the species", "atoms_like_it_with_itself": 1, "bond_lengths_ang": {"Zr": [2.23, 2.27, 2.44], "species Si": [1.72]}, "height_over_the_clean_face's_outermost_heavy_atom_ang": -0.9, "binding_energy_eV": {"r²SCAN": 535.29, "HSE06": 535.3, "PBEsol": 535.42}, "shifts": [{"from": "the substrate's own line", "eV": {"r²SCAN": 0.63, "HSE06": 0.67, "PBEsol": 0.59}, "initial-state_part_in_r²SCAN_eV": 0.23, "final-state_part_in_r²SCAN_eV": 0.4}], "in_r²SCAN": {"bader_charge_without_and_with_the_hole_e": [-1.5, -0.91], "correction_for_the_hole's_images_already_included_eV": 2.32}}, {"line": "Zr 3d5/2", "atom": "Zr5", "which_is": "surface Zr bonded to 6 O and H", "atoms_like_it_with_itself": 1, "bond_lengths_ang": {"O": [2.03, 2.08, 2.14, 2.19, 2.22, 2.27], "H": [2.04]}, "height_over_the_clean_face's_outermost_heavy_atom_ang": -1.3, "binding_energy_eV": {"r²SCAN": 186.22, "HSE06": 186.26, "PBEsol": 185.88}, "shifts": [{"from": "the substrate's own line", "eV": {"r²SCAN": 0.12, "HSE06": 0.13, "PBEsol": 0.1}, "initial-state_part_in_r²SCAN_eV": 0.07, "final-state_part_in_r²SCAN_eV": 0.05}], "in_r²SCAN": {"bader_charge_without_and_with_the_hole_e": [2.61, 2.63], "correction_for_the_hole's_images_already_included_eV": 2.26}}, {"line": "O 1s", "atom": "O6", "which_is": "surface O bonded to Zr, and to Si of the species", "atoms_like_it_with_itself": 1, "bond_lengths_ang": {"Zr": [2.05], "species Si": [1.63]}, "height_over_the_clean_face's_outermost_heavy_atom_ang": 0.4, "binding_energy_eV": {"r²SCAN": 534.81, "HSE06": 534.79, "PBEsol": 534.93}, "shifts": [{"from": "the substrate's own line", "eV": {"r²SCAN": 0.15, "HSE06": 0.16, "PBEsol": 0.1}, "initial-state_part_in_r²SCAN_eV": -0.46, "final-state_part_in_r²SCAN_eV": 0.61}], "in_r²SCAN": {"bader_charge_without_and_with_the_hole_e": [-1.47, -0.85], "correction_for_the_hole's_images_already_included_eV": 2.4}}], "agreement_of_the_functionals": {"shifts_whose_sign_they_agree_on": 4, "shifts_whose_sign_they_disagree_on": 0, "other_shifts_within_0.1_eV_of_zero_in_one_or_more": 2, "their_mean_span": "0.05 eV, or 4% of the shifts' mean size"}, "clean_face's_top_atoms'_binding_energies_in_r²SCAN_eV": ["O bonded to H and 2 Zr, 0.0 Å deep: 535.68", "O bonded to H and 2 Zr, 0.3 Å deep: 536.22", "Zr bonded to 7 O, 1.2 Å deep: 186.55", "O bonded to 3 Zr, 1.2 Å deep: 534.07", "Zr bonded to 6 O, 1.7 Å deep: 185.88", "O bonded to 4 Zr, 2.6 Å deep: 534.58", "Zr bonded to 7 O, 2.0 Å deep: 186.24", "O bonded to 3 Zr, 1.8 Å deep: 534.34", "O bonded to 3 Zr, 2.8 Å deep: 534.17"], "structure": {"about": "In Å, with z along the outward normal. The atoms with lines are numbered, and the rest of the species and the slab's nearest atoms follow.", "cell_ang": [[11.97, 0.0, 0.0], [-4.981, 11.115, 0.0], [0.0, 0.0, 23.0]], "atoms": ["Si1 0.00 0.00 0.00", "Cl2 0.83 -2.12 0.41", "Zr3 0.83 -2.37 -2.28", "O4 0.48 -0.26 -1.63", "Zr5 1.34 1.81 -2.04", "O6 -1.60 -0.03 -0.32", "H 0.50 1.52 -0.20", "H 0.23 0.20 1.45", "O 2.33 0.90 -3.57", "O 0.76 -2.70 -4.29", "Zr -1.82 0.15 -2.35", "O 2.79 -1.72 -2.50", "O 2.74 3.34 -1.94", "O -0.48 -3.88 -1.71", "O 2.02 -4.12 -2.00", "O 0.22 3.59 -1.66", "O -0.50 1.70 -3.21", "O 3.00 0.73 -1.03", "O -1.26 -1.79 -3.01", "H -2.85 -2.31 -0.48", "H 3.52 1.19 -0.37", "O -3.75 -0.45 -2.17", "O -2.87 1.98 -2.29", "Zr 1.47 5.12 -2.37", "Zr 3.96 -3.52 -2.42", "Zr 4.07 -0.13 -2.73", "Zr 0.51 -5.75 -1.98", "Zr -0.99 -1.73 -5.15", "Zr -2.29 -3.81 -2.72", "O -3.37 -2.94 -1.00", "Zr -1.61 3.59 -2.69"]}, "run_times": ["the ground state of a slab in VASP, in PBEsol and then r²SCAN and then HSE06, with its answer to a field (129 atoms): 3,411 s on 16 vCPUs (AMD EPYC).", "a core hole of a slab in VASP, in PBEsol and then r²SCAN and then HSE06, 6 runs (129 atoms): 1,411 to 2,398 s each on 16 vCPUs (AMD EPYC, Intel Xeon)."]}